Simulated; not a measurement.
{"formula": "Ca2CuN2", "space_group": "I4/mmm", "property": "electric field gradients and quadrupole couplings", "method": {"name": "r²SCAN", "program": "dft", "known_error": "In our tests on 74 crystals, none a known magnet or with a U, 83 quadrupole couplings lay typically 10% from the measured ones, but small ones can be far off, and in four salts with nearly degenerate d orbitals Fe's Mössbauer splittings were mostly 1.6 to 3 times too large."}, "notes": ["The gradients are for atoms at rest. Vzz is the tensor's principal value of largest size. A coupling is the size of eQVzz/h, for the isotope's tabulated quadrupole moment Q (Stone, IAEA, INDC(NDS)-0833, 2021).", "The gradients are those of the magnetic state, whose order, uneven filling of the orbitals or slight distortion can give a site a gradient or an asymmetry that the structure's symmetry forbids. Where it makes a site's atoms differ, the largest is given. An NQR line leaves out the hyperfine field of that order, which would split it.", "The remaining notes are on the crystal's structure and ground state.", "r²SCAN can give a metal moments that are too large, or that the real one lacks, and can choose the wrong order."], "caution": "Some of these results are doubtful; see the notes after them.", "structure": {"cell": {"a": 3.542, "c": 12.278}, "sites": [["Ca", "4e", 0, 0, 0.3436], ["Cu", "2a", 0, 0, 0], ["N", "4e", 0, 0, 0.1459]], "relaxed_in": "r²SCAN", "starting_structure": "a calculated one from the Alexandria database"}, "values": {"sites": {"Ca": {"Vzz_1e21_V_per_m2": 3.55, "asymmetry": 0.0, "isotope": "43Ca", "quadrupole_coupling_size_MHz": 3.5, "highest_NQR_line_MHz": 0.75}, "Cu": {"Vzz_1e21_V_per_m2": -12.6, "asymmetry": 0.0, "Vzz_axis": "along c (towards a neighbouring N)", "isotope": "63Cu", "quadrupole_coupling_size_MHz": 66.8, "highest_NQR_line_MHz": 33.4}, "N": {"Vzz_1e21_V_per_m2": -0.81, "asymmetry": 0.0, "isotope": "14N", "quadrupole_coupling_size_MHz": 0.4, "highest_NQR_line_MHz": 0.3}}}, "ground_state": {"method": "r²SCAN", "program": "dft", "energy_above_hull_meV_per_atom": 31, "magnetic_order": "ferromagnetic", "kind_of_order_is_decided_in_this_method": false}, "notes_on_the_results": {"notes": ["By Löwdin's projections, Cu's d orbitals hold 9.46 electrons, and dxy + dx²−y² − (dxz + dyz)/2 − dz² is +0.36, with z along the axis of Vzz. These counts move charge from anions to cations, so they compare only between sites with like neighbours, and to about 0.03 electron. A positive imbalance makes Vzz more positive, but uneven p orbitals, which aren't counted, often outweigh it.", "At Ca and N, a coarser mesh of k-points may change the gradient by up to a quarter, or by 0.04 × 10²¹ V/m² where it is small.", "The remaining notes are on the crystal's structure and ground state.", "The magnetic order is undecided, since the lowest states are too close to rank with confidence."]}, "run_times": {"this_property": ["r²SCAN single point with electric field gradients (5 atoms, 6,561 k-points, spin-polarised): 36 s on 16 vCPUs (AMD EPYC).", "r²SCAN single point with electric field gradients (5 atoms, 2,700 k-points, spin-polarised): 64 s on 4 vCPUs (AMD EPYC).", "r²SCAN single point (5 atoms, 1,200 k-points, spin-polarised): 33 s on 4 vCPUs (AMD EPYC).", "Together these used 16 vCPU-minutes."]}}